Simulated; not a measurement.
{"formula": "Al2Ge2O7", "space_group": "C2/c", "property": "point defect", "of": {"defect": "N on O's site", "site": ["O", "8f", 0.1008, 0.0831, 0.1026]}, "method": {"name": "HSE06 supercell at one k-point, with the atoms held where r²SCAN left them after a search in PBEsol, and corrected for its size", "program": "VASP 6.6.1, with our DFT code for the band gap and the permittivities, and pydefect 0.10.1 for the correction", "known_error": "Only two deep acceptors' levels were checked, which were 0.06 and 0.13 eV deeper than measured."}, "notes": ["Only the nearest neighbours are listed, so longer bonds may be left out.", "The remaining notes are on the crystal's structure and ground state.", "The gap in r²SCAN is typically 20 to 30% too narrow, by our tests."], "caution": "Some of these results are doubtful; see the notes after them.", "values": {"host_band_gap_eV": 5.62, "stable_charges": [3, 2, 1, 0, -1], "transition_levels": [{"charges": "+3/+2", "above_valence_band_eV": 0.9, "below_conduction_band_eV": 4.72}, {"charges": "+2/+1", "above_valence_band_eV": 1.14, "below_conduction_band_eV": 4.48}, {"charges": "+1/0", "above_valence_band_eV": 1.74, "below_conduction_band_eV": 3.88}, {"charges": "0/-1", "above_valence_band_eV": 2.74, "below_conduction_band_eV": 2.88}]}, "structure": {"cell": {"a": 7.159, "b": 7.742, "c": 9.716, "beta": 110.5}, "sites": [["Al", "8f", 0.1706, 0.0769, 0.4788], ["Ge", "8f", 0.2406, 0.2518, 0.7945], ["O", "4e", 0, 0.6657, 0.25], ["O", "8f", 0.1008, 0.0831, 0.1026], ["O", "8f", 0.2111, 0.2723, 0.3714], ["O", "8f", 0.2135, 0.4314, 0.1016]], "relaxed_in": "r²SCAN", "starting_structure": "a measured one from the Crystallography Open Database"}, "ground_state": {"method": "r²SCAN", "program": "our DFT code", "energy_above_hull_meV_per_atom": 28, "magnetic_order": "none"}, "notes_on_the_results": {"notes": ["Charges from +3 to −1 were calculated, in a supercell of 88 atoms whose images lie 9.8 Å apart. There, at one mean-value k-point, away from Γ, VASP relaxed 17 defect structures with PBEsol, and then, with r²SCAN, the best at each charge that the defect held. A relaxation stops, often at its first step in the second functional, once it is predicted to gain under 4 meV more in the first or 8 meV in the second, and that gain is counted. One that runs out of steps may have up to 50 meV left. The size correction (after Kumagai and Oba) uses a static permittivity of 6.1 to 9.1 by axis. Of three sites it is on the one that is lowest at a charge of −1, by 0.00 and 0.05 eV in PBEsol. Its other charges were started only there, and on another site its levels may differ. Of the four sites that O has, only three were calculated.", "VASP then ran HSE06 on five of the defect's structures and on the perfect cell, with the atoms held. Those are the states that were stable in r²SCAN or might become so, and the hybrid hasn't tested any other charge. The valence-band top is the perfect cell's highest level, moved by r²SCAN's step from its k-point to the true top, and the gap of 5.6 eV is HSE06's by our DFT code.", "As the Fermi level rises through the gap, the defect's charge goes from +3 to +2, then +1, then 0, then −1. (+3/+2) lies 0.90 eV above the valence-band top and 4.72 eV below the conduction-band bottom. (+2/+1) lies 1.14 eV above the valence-band top and 4.48 eV below the conduction-band bottom. (+1/0) lies 1.74 eV above the valence-band top and 3.88 eV below the conduction-band bottom. (0/−1) lies 2.74 eV above the valence-band top and 2.88 eV below the conduction-band bottom.", "Counting from the valence-band top, the study from r²SCAN's energies, in the same gap, has (+3/+2) at 0.89 eV; (+2/+1) at 1.16 eV; (+1/0) at 1.52 eV; (0/−1) at 2.81 eV.", "At a charge of −1, it has 1 Ge at 1.77 Å and 2 Al at 1.83 to 1.87 Å, where O had 1 Ge at 1.77 Å and 2 Al at 1.82 to 1.91 Å. At a charge of 0, with one unpaired electron and 78% of the atoms' spin on one N, it has 1 Ge at 1.82 Å and 2 Al at 1.89 to 1.93 Å, where O had 1 Ge at 1.77 Å and 2 Al at 1.82 to 1.91 Å. At a charge of +1, it has 1 O at 1.52 Å, 1 Ge at 1.86 Å and 2 Al at 1.99 to 2.05 Å, where O had 1 Ge at 1.77 Å and 2 Al at 1.82 to 1.91 Å, and lies 0.5 Å off the site, and one O atom has moved 1.1 Å towards the defect's site. At a charge of +2, with one unpaired electron and 69% of the atoms' spin on one N, it has 1 O at 1.36 Å, 1 Ge at 1.89 Å and 1 Al at 2.02 Å, where O had 1 Ge at 1.77 Å and 2 Al at 1.82 to 1.91 Å (of which 1 Al is now 3.64 Å away), and lies 0.7 Å off the site, and one Al atom has moved 1.5 Å away from the defect's site. At a charge of +3, it has 1 O at 1.24 Å and 1 Ge at 1.95 Å, where O had 1 Ge at 1.77 Å and 2 Al at 1.82 to 1.91 Å (of which 2 Al are now 2.14 to 3.71 Å away), and lies 0.7 Å off the site, and one Al atom has moved 1.5 Å away from the defect's site.", "At a charge of +3, HSE06 leaves a force of 1.7 eV/Å, net of any in the perfect cell, on an atom, so that state might gain up to some tenths of an eV by relaxing.", "The charge +2 is stable by only 0.12 eV, which is within this method's error, so it may not be stable at all. In the study in r²SCAN, the last hole at a charge of +3 is bound hardly more deeply, if at all, than one that traps itself in the perfect crystal, which gains 1.00 eV with its self-interaction avoided. So it may belong or pass to the host, and that charge may not be stable. HSE06 often makes so wide a gap too narrow, by a few tenths of an eV or, in the widest, by over 2 eV, so levels may lie further from one edge or both than is given, and one just inside the true gap may be missed."]}, "run_times": {"this_property": ["Our DFT code, r²SCAN single point (22 atoms, 45 k-points): 7 s on 4 vCPUs (AMD EPYC 9R45).", "Our DFT code, HSE06 single point with band energies (22 atoms, 30 k-points, bands at 1 k-point): 48 s on 16 vCPUs (AMD EPYC).", "Our DFT code, r²SCAN single point with band energies (22 atoms, 75 k-points, bands at 4 k-points): 14 s on 4 vCPUs (AMD EPYC).", "Our DFT code, r²SCAN DFPT Γ-point phonons, permittivity and Born charges with their ground state (22 atoms, 45 k-points, further k-points of its own for the field's response): 35 s on 16 vCPUs (AMD EPYC).", "pydefect, finite-size charge corrections, 22 runs: 2 to 3 s each on 4 vCPUs, summing to 51 s.", "Its runs, timed or not, include those on the perfect crystal, and the semilocal search for the defect's structures."]}}